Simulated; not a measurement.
{"formula": "K2CdMnBr6", "space_group": "P2_1/c", "property": "relaxed structure and formation energy", "method": {"name": "r²SCAN+U+rVV10 (U = 1.7 eV on Mn)", "program": "dft", "known_error": "On oxides and halides with a U in our tests, it missed measured formation enthalpies by 0.03 eV per atom and volumes by 2% on average. Its competing phases and elements may have used any of our builds. Put on one zero, their energies agreed within 0.13 meV per atom in nine of ten, but about one magnetic run in fifty ended in another state."}, "notes": ["A learned potential took the relaxation's first steps, and DFT finished it. No distortion of lower symmetry was looked for, except any that an order of spins or orbitals brings, so the crystal may be unstable against one.", "The hull is built from a list of measured and predicted phases of these elements, in the same method. Most of those were relaxed by a learned potential and then loosely by DFT, which in a few left the potential's cell as it was.", "The energies of the metals with a U, and of O₂, F₂ and Cl₂, each have a shift that is fitted to measured formation enthalpies.", "A label such as Br1 counts that element's sites, in the structure's order.", "The formation energy is relative to bcc K, hcp Cd, Mn's fitted energy and solid Br₂.", "Our list of phases has no other structure of this formula, so none was compared.", "In our tests on five chlorides and bromides, the gap in r²SCAN with a U was up to 1.5 eV too narrow.", "r²SCAN+U+rVV10 can choose the wrong magnetic order, or give one to a crystal that really has none."], "values": {"formation_energy_eV_per_atom": -1.484, "energy_above_hull_meV_per_atom": 25, "band_gap_eV": 2.71, "gap_is_direct": true, "least_direct_gap_eV": 2.71, "density_g_per_cm3": 4.11, "volume_Å3_per_atom": 29.26, "magnetic_order": "antiferromagnetic", "kind_of_order_is_decided_in_this_method": true, "net_moment_μB_per_formula_unit": 0.0, "dimensions_of_bonding": 3, "is_polar": false, "nearest_neighbours_Å": {"Mn–Br": 2.68, "Cd–Br": 2.76, "K–Br": 3.24}, "neighbours": {"K": "8 Br at 3.24 to 3.61 Å [1 more Br at 4.16 Å]", "Cd": "6 Br (2 at 2.76, 2 at 2.78 and 2 at 2.80 Å) [CdBr₆ octahedron]", "Mn": "6 Br (2 at 2.68, 2 at 2.69 and 2 at 2.72 Å) [MnBr₆ octahedron]", "Br1": "1 Mn at 2.68 Å, 1 Cd at 2.76 Å (Mn–Br–Cd 151°) and 2 K at 3.24 Å", "Br2": "1 Mn at 2.69 Å, 1 Cd at 2.80 Å (Mn–Br–Cd 148°) and 3 K (1 at 3.24, 1 at 3.42 and 1 at 3.61 Å)", "Br3": "1 Mn at 2.72 Å, 1 Cd at 2.78 Å (Mn–Br–Cd 148°) and 3 K (1 at 3.25, 1 at 3.43 and 1 at 3.59 Å)"}, "lowest_mixture_of_other_formulas": [{"formula": "KCdBr3", "space_group": "Pnma", "share_of_atoms": 0.5, "formation_energy_eV_per_atom": -1.446, "structure_is_by_analogy": true}, {"formula": "KMnBr3", "space_group": "Pnma", "share_of_atoms": 0.5, "formation_energy_eV_per_atom": -1.572, "structure_is_from": "the Materials Project"}], "energy_above_that_mixture_meV_per_atom": 25}, "structure": {"cell": {"a": 7.262, "b": 7.65, "c": 12.797, "beta": 124.61}, "sites": [["K", "4e", 0.2795, 0.0817, 0.7504], ["Cd", "2a", 0, 0, 0], ["Mn", "2d", 0.5, 0, 0.5], ["Br", "4e", 0.1604, 0.0111, 0.2539], ["Br", "4e", 0.2399, 0.6911, 0.0447], ["Br", "4e", 0.3577, 0.1991, 0.0449]], "relaxed_in": "r²SCAN+U+rVV10 (U = 1.7 eV on Mn)", "before_relaxation": {"source": "a calculated one from the Alexandria database", "space_group": "P2_1/c", "cell": {"a": 7.462, "b": 7.727, "c": 13.05, "beta": 124.84}, "sites": [["K", "4e", 0.2727, 0.0709, 0.7506], ["Cd", "2a", 0, 0, 0], ["Mn", "2d", 0.5, 0, 0.5], ["Br", "4e", 0.1703, 0.0113, 0.256], ["Br", "4e", 0.2479, 0.6944, 0.042], ["Br", "4e", 0.3488, 0.2063, 0.0426]]}}, "notes_on_the_results": {"notes": ["Through its 6 Br, Cd shares corners with 6 Mn. Through its 6 Br, Mn shares corners with 6 Cd. That count leaves out K.", "Occupations of the d shells' natural orbitals, out of 1 for each spin, with U = 1.7 eV on Mn: Mn, majority 1.00 × 3, 0.99 × 2 and minority 0.10, 0.09, 0.03, 0.02 × 2.", "The band gap is direct, at Γ. The valence bands are as high at the zone-boundary point k = (0, 0, 0.5), to within 0.01 eV. Here k is in the reciprocal axes of the conventional cell."]}, "run_times": {"relaxation_and_ground_state": ["The learned potential PET-OMat, first guess at the structure, which DFT may not use (20 atoms): 7 s on 4 vCPUs (AMD EPYC).", "r²SCAN+U+rVV10 single point, 10 runs (spin-polarised): from 6 s (20 atoms, 12 k-points, light settings) to 32 s (20 atoms, 72 k-points) on 16 vCPUs, summing to 2.6 min.", "r²SCAN+U+rVV10 single point (20 atoms, 12 k-points, spin-polarised, light settings): 40 s on 4 vCPUs (Intel Xeon).", "r²SCAN+U+rVV10 relaxation (20 atoms, 18 k-points, spin-polarised, 5 steps): 29 s on 16 vCPUs (Intel Xeon).", "r²SCAN+U+rVV10 single point with band energies, 2 runs (20 atoms, 72 k-points, spin-polarised): 51 s (bands at 29 k-points) and 80 s (bands at 79 k-points) on 16 vCPUs (Intel Xeon).", "Together these used 87 vCPU-minutes."]}}